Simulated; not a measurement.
{"material": "amorphous Al₂Ca₂O₅ on GaN", "family": "amorphous insulators on GaN and silicon carbide", "design": {"channel": "GaN", "host": "Al", "guest": "Ca", "share": 0.5, "nitrogen": 0}, "what": "one periodic stack of amorphous Al₂Ca₂O₅ and GaN(0001), with two interfaces", "formula": "Al28Ca28Ga120H18N120O79", "method": "Quenched from the melt with the learned potential PET-MAD, and partly relaxed in r²SCAN with the channel's inner planes held. The barriers use this stack's line-up, HSE06 edges for the channel, and dielectric-dependent PBE0 edges for the vibrating glass. The channel is two mirrored halves, whose backs are capped with hydrogen and face each other across a gap.", "check_against_measurements": {"summary": "Barriers for holes were compared with 18 photoemission values from three groups, mostly of simple oxides on GaN. A change of insulator within one group's values was 0.63 eV off, against 1.03 eV for predicting no change, but among the metal oxides alone it was hardly better than predicting no change. Barriers for electrons failed the same check (1.6 eV off, no better than no change), and oxynitrides, the interface's own dipole and the other properties are unchecked.", "properties": {"barrier for holes": {"bar": "missed, with an error in a change of 0.63 eV, where 0.5 was allowed and predicting no change gives 1.03", "least_change_taken_as_resolved": "0.65 eV"}}, "failed": {"barrier for electrons": "an error in a change of 1.63 eV, against a bar of 0.50 and 1.60 for predicting no change"}}, "known_limit": "Against 12 measured cases on GaN and SiC, ten of this method's conduction edges were within about 0.8 eV, as often high as low. MgO's was about 3 eV too low, and that of an oxide of Al and Ti 1.5 eV too high. So a change in the barrier for electrons between insulators was no better than predicting none.", "caveats": ["By our own rule, a cell is partly crystallised if its cations' strongest Bragg peak is over half a perfect crystal's. Glassy ones have 0.15 to 0.4 of it, and some lie between.", "The hybrid's gaps of these glasses can miss those of real films by about 2 eV either way. Silica's is 9.9 eV against a measured 8.9 (Afanas'ev and Stesmans, 2000), and MgO's barriers on GaN are 2.3 eV for holes and 0.1 for electrons, against a measured 1.2 and 2.8 (Supardan and colleagues, 2019)."], "against_photoemission": "This very pair wasn't compared. In the check's Al₂O₃ on GaN, the insulator's conduction edge over the channel's valence edge is 0.13 eV above the median of 3 series of measurements (whose values span 0.8 eV), and the barrier for holes is within 0.1 eV of the median of 2 series of measurements (whose values span 0.8 eV). In the check's Al₀.₆₄Ti₀.₃₆O₁.₆₈ on GaN, the insulator's conduction edge over the channel's valence edge is 1.55 eV above one group's measured value, and the barrier for holes is 0.66 eV above one group's measured value. This design may miss by another amount.", "quench_ps": 13.8, "partly_crystallised": false, "strongest_bragg_peak_of_the_cations": 0.139, "barriers_ev": {"electrons": 2.125, "holes": 1.069}, "r2scan_gap_at_one_k_point_ev": 1.733, "largest_force_left_ev_angstrom": 0.058, "structure_from_learned_potential": {"lattice_angstrom": [[9.567, 5.524, 0.0], [-9.567, 5.524, 0.0], [0.0, 0.0, 50.206]], "sites_fractional": [["Ga", 0.0017, 0.5066, 0.5594], ["Ga", 0.1675, 0.8426, 0.5611], ["Ga", 0.0029, 0.0039, 0.5563], ["Ga", 0.1719, 0.3386, 0.5578], ["Ga", 0.3356, 0.6699, 0.5578], ["Ga", 0.3385, 0.1727, 0.5597], ["Ga", 0.5, 0.5015, 0.5588], ["Ga", 0.6708, 0.8322, 0.5586], ["Ga", 0.5057, 0.0023, 0.5568], ["Ga", 0.6694, 0.3331, 0.5601], ["Ga", 0.8317, 0.666, 0.5577], ["Ga", 0.8396, 0.1717, 0.5558], ["N", 0.1693, 0.6748, 0.5477], ["N", 0.3371, 0.0032, 0.547], ["N", 0.1729, 0.1737, 0.5453], ["N", 0.3358, 0.5045, 0.5453], ["N", 0.5041, 0.8337, 0.5457], ["N", 0.5052, 0.3368, 0.5468], ["N", 0.6657, 0.6667, 0.5455], ["N", 0.8325, 0.0004, 0.5457], ["N", 0.6707, 0.17, 0.5452], ["N", 0.8336, 0.499, 0.5462], ["N", 0.0, 0.8335, 0.5456], ["N", 0.0058, 0.3407, 0.5456], ["Ga", 0.1668, 0.6683, 0.5077], ["Ga", 0.333, 0.0002, 0.5075], ["Ga", 0.1682, 0.1683, 0.5067], ["Ga", 0.3339, 0.5005, 0.5067], ["Ga", 0.5009, 0.8331, 0.5068], ["Ga", 0.5008, 0.3335, 0.5076], ["Ga", 0.6663, 0.6663, 0.5068], ["Ga", 0.8326, 0.9993, 0.5066], ["Ga", 0.667, 0.1678, 0.5065], ["Ga", 0.8331, 0.4991, 0.5073], ["Ga", 0.0002, 0.8328, 0.507], ["Ga", 0.0016, 0.3353, 0.5068], ["N", 0.0, 0.5, 0.4944], ["N", 0.1667, 0.8333, 0.4944], ["N", 0.0, 0.0, 0.4944], ["N", 0.1667, 0.3333, 0.4944], ["N", 0.3333, 0.6667, 0.4944], ["N", 0.3333, 0.1667, 0.4944], ["N", 0.5, 0.5, 0.4944], ["N", 0.6667, 0.8333, 0.4944], ["N", 0.5, 0.0, 0.4944], ["N", 0.6667, 0.3333, 0.4944], ["N", 0.8333, 0.6667, 0.4944], ["N", 0.8333, 0.1667, 0.4944], ["Ga", 0.0, 0.5, 0.4554], ["Ga", 0.1667, 0.8333, 0.4554], ["Ga", 0.0, 0.0, 0.4554], ["Ga", 0.1667, 0.3333, 0.4554], ["Ga", 0.3333, 0.6667, 0.4554], ["Ga", 0.3333, 0.1667, 0.4554], ["Ga", 0.5, 0.5, 0.4554], ["Ga", 0.6667, 0.8333, 0.4554], ["Ga", 0.5, 0.0, 0.4554], ["Ga", 0.6667, 0.3333, 0.4554], ["Ga", 0.8333, 0.6667, 0.4554], ["Ga", 0.8333, 0.1667, 0.4554], ["N", 0.1667, 0.6667, 0.4426], ["N", 0.3333, 1.0, 0.4426], ["N", 0.1667, 0.1667, 0.4426], ["N", 0.3333, 0.5, 0.4426], ["N", 0.5, 0.8333, 0.4426], ["N", 0.5, 0.3333, 0.4426], ["N", 0.6667, 0.6667, 0.4426], ["N", 0.8333, 1.0, 0.4426], ["N", 0.6667, 0.1667, 0.4426], ["N", 0.8333, 0.5, 0.4426], ["N", 0.0, 0.8333, 0.4426], ["N", 1.0, 0.3333, 0.4426], ["Ga", 0.1667, 0.6667, 0.4037], ["Ga", 0.3333, 1.0, 0.4037], ["Ga", 0.1667, 0.1667, 0.4037], ["Ga", 0.3333, 0.5, 0.4037], ["Ga", 0.5, 0.8333, 0.4037], ["Ga", 0.5, 0.3333, 0.4037], ["Ga", 0.6667, 0.6667, 0.4037], ["Ga", 0.8333, 1.0, 0.4037], ["Ga", 0.6667, 0.1667, 0.4037], ["Ga", 0.8333, 0.5, 0.4037], ["Ga", 0.0, 0.8333, 0.4037], ["Ga", 1.0, 0.3333, 0.4037], ["N", 0.0, 0.5, 0.3909], ["N", 0.1667, 0.8333, 0.3909], ["N", 0.0, 0.0, 0.3909], ["N", 0.1667, 0.3333, 0.3909], ["N", 0.3333, 0.6667, 0.3909], ["N", 0.3333, 0.1667, 0.3909], ["N", 0.5, 0.5, 0.3909], ["N", 0.6667, 0.8333, 0.3909], ["N", 0.5, 0.0, 0.3909], ["N", 0.6667, 0.3333, 0.3909], ["N", 0.8333, 0.6667, 0.3909], ["N", 0.8333, 0.1667, 0.3909], ["Ga", 0.0, 0.5, 0.3519], ["Ga", 0.1667, 0.8333, 0.3519], ["Ga", 0.0, 0.0, 0.3519], ["Ga", 0.1667, 0.3333, 0.3519], ["Ga", 0.3333, 0.6667, 0.3519], ["Ga", 0.3333, 0.1667, 0.3519], ["Ga", 0.5, 0.5, 0.3519], ["Ga", 0.6667, 0.8333, 0.3519], ["Ga", 0.5, 0.0, 0.3519], ["Ga", 0.6667, 0.3333, 0.3519], ["Ga", 0.8333, 0.6667, 0.3519], ["Ga", 0.8333, 0.1667, 0.3519], ["N", 0.1667, 0.6667, 0.3392], ["N", 0.3333, 1.0, 0.3392], ["N", 0.1667, 0.1667, 0.3392], ["N", 0.3333, 0.5, 0.3392], ["N", 0.5, 0.8333, 0.3392], ["N", 0.5, 0.3333, 0.3392], ["N", 0.6667, 0.6667, 0.3392], ["N", 0.8333, 1.0, 0.3392], ["N", 0.6667, 0.1667, 0.3392], ["N", 0.8333, 0.5, 0.3392], ["N", 0.0, 0.8333, 0.3392], ["N", 1.0, 0.3333, 0.3392], ["H", 0.3333, 1.0, 0.3189], ["H", 0.1667, 0.1667, 0.3189], ["H", 0.3333, 0.5, 0.3189], ["H", 0.5, 0.8333, 0.3189], ["H", 0.6667, 0.6667, 0.3189], ["H", 0.6667, 0.1667, 0.3189], ["H", 0.8333, 0.5, 0.3189], ["H", 0.0, 0.8333, 0.3189], ["H", 1.0, 0.3333, 0.3189], ["Ga", 0.0033, 0.504, 0.9977], ["Ga", 0.164, 0.8337, 0.0002], ["Ga", 0.0029, 0.0008, 0.0007], ["Ga", 0.1718, 0.3325, 0.9982], ["Ga", 0.3328, 0.6714, 0.998], ["Ga", 0.3392, 0.1696, 0.0025], ["Ga", 0.503, 0.502, 0.9978], ["Ga", 0.6658, 0.8317, 0.9997], ["Ga", 0.5016, 0.0023, 0.9996], ["Ga", 0.6721, 0.3398, 0.9996], ["Ga", 0.8332, 0.6698, 0.0015], ["Ga", 0.8328, 0.1658, 0.999], ["N", 0.1669, 0.6682, 0.0124], ["N", 0.334, 0.9984, 0.0124], ["N", 0.1699, 0.1679, 0.0131], ["N", 0.3339, 0.5029, 0.0108], ["N", 0.499, 0.8354, 0.0123], ["N", 0.5042, 0.3379, 0.0131], ["N", 0.6651, 0.6677, 0.0133], ["N", 0.8352, 0.0004, 0.0121], ["N", 0.6683, 0.1694, 0.0124], ["N", 0.8383, 0.503, 0.0123], ["N", 0.0017, 0.8359, 0.0139], ["N", 0.0026, 0.3341, 0.0104], ["Ga", 0.1668, 0.6664, 0.0512], ["Ga", 0.3335, 0.999, 0.0518], ["Ga", 0.1666, 0.1671, 0.0519], ["Ga", 0.3337, 0.5005, 0.0505], ["Ga", 0.4994, 0.8331, 0.0513], ["Ga", 0.5013, 0.3351, 0.0517], ["Ga", 0.666, 0.6667, 0.0517], ["Ga", 0.8333, 1.0, 0.0513], ["Ga", 0.6668, 0.167, 0.0514], ["Ga", 0.8344, 0.5002, 0.0514], ["Ga", 0.0005, 0.8338, 0.0522], ["Ga", 0.0006, 0.3339, 0.0505], ["N", 0.0, 0.5, 0.0645], ["N", 0.1667, 0.8333, 0.0645], ["N", 0.0, 0.0, 0.0645], ["N", 0.1667, 0.3333, 0.0645], ["N", 0.3333, 0.6667, 0.0645], ["N", 0.3333, 0.1667, 0.0645], ["N", 0.5, 0.5, 0.0645], ["N", 0.6667, 0.8333, 0.0645], ["N", 0.5, 0.0, 0.0645], ["N", 0.6667, 0.3333, 0.0645], ["N", 0.8333, 0.6667, 0.0645], ["N", 0.8333, 0.1667, 0.0645], ["Ga", 0.0, 0.5, 0.1035], ["Ga", 0.1667, 0.8333, 0.1035], ["Ga", 0.0, 0.0, 0.1035], ["Ga", 0.1667, 0.3333, 0.1035], ["Ga", 0.3333, 0.6667, 0.1035], ["Ga", 0.3333, 0.1667, 0.1035], ["Ga", 0.5, 0.5, 0.1035], ["Ga", 0.6667, 0.8333, 0.1035], ["Ga", 0.5, 0.0, 0.1035], ["Ga", 0.6667, 0.3333, 0.1035], ["Ga", 0.8333, 0.6667, 0.1035], ["Ga", 0.8333, 0.1667, 0.1035], ["N", 0.1667, 0.6667, 0.1162], ["N", 0.3333, 1.0, 0.1162], ["N", 0.1667, 0.1667, 0.1162], ["N", 0.3333, 0.5, 0.1162], ["N", 0.5, 0.8333, 0.1162], ["N", 0.5, 0.3333, 0.1162], ["N", 0.6667, 0.6667, 0.1162], ["N", 0.8333, 1.0, 0.1162], ["N", 0.6667, 0.1667, 0.1162], ["N", 0.8333, 0.5, 0.1162], ["N", 0.0, 0.8333, 0.1162], ["N", 1.0, 0.3333, 0.1162], ["Ga", 0.1667, 0.6667, 0.1552], ["Ga", 0.3333, 1.0, 0.1552], ["Ga", 0.1667, 0.1667, 0.1552], ["Ga", 0.3333, 0.5, 0.1552], ["Ga", 0.5, 0.8333, 0.1552], ["Ga", 0.5, 0.3333, 0.1552], ["Ga", 0.6667, 0.6667, 0.1552], ["Ga", 0.8333, 1.0, 0.1552], ["Ga", 0.6667, 0.1667, 0.1552], ["Ga", 0.8333, 0.5, 0.1552], ["Ga", 0.0, 0.8333, 0.1552], ["Ga", 1.0, 0.3333, 0.1552], ["N", 0.0, 0.5, 0.1679], ["N", 0.1667, 0.8333, 0.1679], ["N", 0.0, 0.0, 0.1679], ["N", 0.1667, 0.3333, 0.1679], ["N", 0.3333, 0.6667, 0.1679], ["N", 0.3333, 0.1667, 0.1679], ["N", 0.5, 0.5, 0.1679], ["N", 0.6667, 0.8333, 0.1679], ["N", 0.5, 0.0, 0.1679], ["N", 0.6667, 0.3333, 0.1679], ["N", 0.8333, 0.6667, 0.1679], ["N", 0.8333, 0.1667, 0.1679], ["Ga", 0.0, 0.5, 0.2069], ["Ga", 0.1667, 0.8333, 0.2069], ["Ga", 0.0, 0.0, 0.2069], ["Ga", 0.1667, 0.3333, 0.2069], ["Ga", 0.3333, 0.6667, 0.2069], ["Ga", 0.3333, 0.1667, 0.2069], ["Ga", 0.5, 0.5, 0.2069], ["Ga", 0.6667, 0.8333, 0.2069], ["Ga", 0.5, 0.0, 0.2069], ["Ga", 0.6667, 0.3333, 0.2069], ["Ga", 0.8333, 0.6667, 0.2069], ["Ga", 0.8333, 0.1667, 0.2069], ["N", 0.1667, 0.6667, 0.2197], ["N", 0.3333, 1.0, 0.2197], ["N", 0.1667, 0.1667, 0.2197], ["N", 0.3333, 0.5, 0.2197], ["N", 0.5, 0.8333, 0.2197], ["N", 0.5, 0.3333, 0.2197], ["N", 0.6667, 0.6667, 0.2197], ["N", 0.8333, 1.0, 0.2197], ["N", 0.6667, 0.1667, 0.2197], ["N", 0.8333, 0.5, 0.2197], ["N", 0.0, 0.8333, 0.2197], ["N", 1.0, 0.3333, 0.2197], ["H", 0.3333, 1.0, 0.24], ["H", 0.1667, 0.1667, 0.24], ["H", 0.3333, 0.5, 0.24], ["H", 0.5, 0.8333, 0.24], ["H", 0.6667, 0.6667, 0.24], ["H", 0.6667, 0.1667, 0.24], ["H", 0.8333, 0.5, 0.24], ["H", 0.0, 0.8333, 0.24], ["H", 1.0, 0.3333, 0.24], ["Ca", 0.4069, 0.8838, 0.8006], ["Al", 0.8683, 0.8378, 0.6699], ["O", 0.8595, 0.5849, 0.7486], ["Ca", 0.2951, 0.8005, 0.6689], ["O", 0.8698, 0.8129, 0.6348], ["O", 0.5555, 0.9945, 0.5926], ["Al", 0.5047, 0.881, 0.7115], ["Al", 0.6489, 0.5285, 0.6737], ["O", 0.1254, 0.0896, 0.6382], ["O", 0.9557, 0.2475, 0.8999], ["O", 0.6123, 0.0334, 0.6904], ["O", 0.7393, 0.1484, 0.7462], ["O", 0.6486, 0.3687, 0.6685], ["Ca", 0.8374, 0.3279, 0.6669], ["Al", 0.7306, 0.7405, 0.8121], ["O", 0.0267, 0.5171, 0.9606], ["Al", 0.718, 0.6975, 0.6161], ["Ca", 0.6939, 0.5465, 0.9367], ["O", 0.522, 0.0344, 0.9609], ["O", 0.6162, 0.1935, 0.8626], ["O", 0.1193, 0.5556, 0.7365], ["Al", 0.4637, 0.0268, 0.859], ["Al", 0.069, 0.0096, 0.7595], ["O", 0.6292, 0.5685, 0.64], ["O", 0.3983, 0.0341, 0.8278], ["O", 0.7933, 0.6788, 0.6878], ["O", 0.6118, 0.6586, 0.8388], ["O", 0.1891, 0.7255, 0.9143], ["O", 0.1702, 0.2921, 0.9615], ["Ca", 0.4822, 0.6567, 0.939], ["O", 0.6313, 0.7468, 0.7849], ["O", 0.5107, 0.2109, 0.9174], ["Ca", 0.8827, 0.3765, 0.7455], ["O", 0.9934, 0.3065, 0.6394], ["Al", 0.36, 0.17, 0.8987], ["O", 0.1422, 0.9125, 0.7441], ["Al", 0.6855, 0.1565, 0.6071], ["O", 0.3688, 0.6812, 0.5954], ["O", 0.6153, 0.8696, 0.7337], ["O", 0.6529, 0.2889, 0.5966], ["Al", 0.1669, 0.5365, 0.7697], ["O", 0.9463, 0.3246, 0.7033], ["Al", 0.9872, 0.8281, 0.9499], ["O", 0.1755, 0.3859, 0.5949], ["Ca", 0.4776, 0.1571, 0.6877], ["O", 0.4323, 0.0355, 0.7659], ["O", 0.3401, 0.5163, 0.6442], ["Ca", 0.7317, 0.1819, 0.8968], ["Al", 0.7162, 0.5025, 0.7712], ["O", 0.1089, 0.1992, 0.8133], ["Ca", 0.8222, 0.0668, 0.7164], ["O", 0.4418, 0.7403, 0.6888], ["O", 0.7878, 0.6232, 0.7988], ["O", 0.4734, 0.4937, 0.5952], ["Ca", 0.7568, 0.9794, 0.7785], ["O", 0.4851, 0.8865, 0.8678], ["Ca", 0.1681, 0.3034, 0.6605], ["Al", 0.6183, 0.14, 0.7683], ["Al", 0.5116, 0.1907, 0.9518], ["Al", 0.1887, 0.0455, 0.6673], ["O", 0.0388, 0.9098, 0.6824], ["O", 0.0798, 0.608, 0.6817], ["Al", 0.0093, 0.3584, 0.6071], ["O", 0.5169, 0.5146, 0.9619], ["O", 0.7951, 0.9525, 0.669], ["Ca", 0.003, 0.3199, 0.9414], ["Ca", 0.6261, 0.2478, 0.8206], ["O", 0.0711, 0.9541, 0.7933], ["Al", 0.3414, 0.518, 0.6096], ["Al", 0.647, 0.9735, 0.6611], ["Ca", 0.9026, 0.0478, 0.6258], ["O", 0.8409, 0.6959, 0.9659], ["O", 0.0181, 0.0276, 0.5916], ["Al", 0.5182, 0.8336, 0.6081], ["O", 0.2001, 0.6865, 0.7872], ["Ca", 0.5427, 0.4765, 0.8658], ["O", 0.0732, 0.0061, 0.8532], ["Al", 0.135, 0.2937, 0.7833], ["Ca", 0.4045, 0.8965, 0.9108], ["Ca", 0.0977, 0.8481, 0.8874], ["Ca", 0.2958, 0.1606, 0.8358], ["Al", 0.6653, 0.9984, 0.9503], ["O", 0.6364, 0.0696, 0.7981], ["O", 0.9995, 0.5049, 0.5967], ["O", 0.8344, 0.9193, 0.8187], ["O", 0.2793, 0.4673, 0.7774], ["Ca", 0.472, 0.5315, 0.7992], ["O", 0.8155, 0.1479, 0.9619], ["Ca", 0.6337, 0.8077, 0.8751], ["O", 0.333, 0.015, 0.8826], ["O", 0.1511, 0.87, 0.5976], ["Ca", 0.5158, 0.3437, 0.6227], ["O", 0.6429, 0.8438, 0.9638], ["Al", 0.014, 0.0153, 0.821], ["O", 0.1772, 0.1969, 0.7594], ["O", 0.8557, 0.1995, 0.5931], ["Ca", 0.0967, 0.1804, 0.8831], ["O", 0.5784, 0.6167, 0.9012], ["O", 0.6649, 0.8125, 0.598], ["O", 0.3272, 0.1703, 0.5961], ["O", 0.9436, 0.7975, 0.9168], ["O", 0.3583, 0.9063, 0.7131], ["O", 0.3469, 0.2789, 0.8747], ["O", 0.3131, 0.0016, 0.6576], ["O", 0.3486, 0.1648, 0.9649], ["Ca", 0.027, 0.7353, 0.7816], ["O", 0.506, 0.5145, 0.6917], ["Ca", 0.6727, 0.7109, 0.7409], ["Al", 0.3245, 0.9988, 0.7375], ["O", 0.02, 0.3597, 0.7766], ["Al", 0.1031, 0.4928, 0.7038], ["O", 0.6354, 0.9678, 0.9162], ["O", 0.5566, 0.4816, 0.7589], ["O", 0.5103, 0.8484, 0.6415], ["O", 0.3993, 0.1757, 0.7281], ["O", 0.2054, 0.1256, 0.9172], ["Al", 0.165, 0.036, 0.6078], ["Al", 0.3988, 0.5744, 0.6785], ["Al", 0.1926, 0.1516, 0.9512], ["O", 0.4743, 0.3383, 0.815], ["Ca", 0.3363, 0.3376, 0.7198], ["O", 0.6597, 0.3403, 0.9629], ["O", 0.7108, 0.1223, 0.6396], ["O", 0.8016, 0.641, 0.5934], ["O", 0.2381, 0.4589, 0.6948], ["O", 0.0404, 0.9991, 0.9636], ["Al", 0.1622, 0.6797, 0.9479], ["O", 0.1343, 0.8122, 0.9629], ["O", 0.3185, 0.6909, 0.961], ["Ca", 0.0029, 0.7244, 0.7125], ["Ca", 0.9831, 0.6866, 0.6195], ["Ca", 0.4199, 0.2513, 0.7721], ["O", 0.2782, 0.2098, 0.6823], ["O", 0.9022, 0.9567, 0.7468], ["O", 0.6716, 0.3216, 0.7748]]}, "structure_after_r2scan": {"lattice_angstrom": [[9.567, 5.524, 0.0], [-9.567, 5.524, 0.0], [0.0, 0.0, 50.206]], "sites_fractional": [["Ga", 0.9991, 0.5034, 0.5596], ["Ga", 0.1643, 0.8399, 0.5612], ["Ga", 0.9999, 0.0015, 0.5567], ["Ga", 0.1684, 0.3354, 0.5581], ["Ga", 0.3326, 0.6667, 0.558], ["Ga", 0.3353, 0.1699, 0.5602], ["Ga", 0.4968, 0.4987, 0.559], ["Ga", 0.6678, 0.8294, 0.5589], ["Ga", 0.5027, 0.9993, 0.5572], ["Ga", 0.6668, 0.3304, 0.5606], ["Ga", 0.8282, 0.6629, 0.5579], ["Ga", 0.836, 0.1685, 0.5562], ["N", 0.1668, 0.6723, 0.5478], ["N", 0.3347, 0.0009, 0.5471], ["N", 0.1703, 0.171, 0.5454], ["N", 0.3325, 0.5015, 0.5453], ["N", 0.5014, 0.831, 0.5459], ["N", 0.5026, 0.3342, 0.5471], ["N", 0.6627, 0.6643, 0.5456], ["N", 0.8296, 0.998, 0.5458], ["N", 0.6676, 0.1671, 0.5453], ["N", 0.8312, 0.4965, 0.5464], ["N", 0.9969, 0.831, 0.5457], ["N", 0.0025, 0.3376, 0.5457], ["Ga", 0.1664, 0.6679, 0.5079], ["Ga", 0.3328, 0.0, 0.5077], ["Ga", 0.1681, 0.168, 0.5069], ["Ga", 0.3334, 0.5001, 0.5068], ["Ga", 0.5005, 0.8328, 0.5069], ["Ga", 0.5005, 0.3333, 0.5078], ["Ga", 0.6659, 0.6662, 0.507], ["Ga", 0.8324, 0.9991, 0.5067], ["Ga", 0.6666, 0.1675, 0.5068], ["Ga", 0.8327, 0.4988, 0.5074], ["Ga", 0.9998, 0.8325, 0.5071], ["Ga", 0.0011, 0.3347, 0.5069], ["N", 0.0, 0.5, 0.4944], ["N", 0.1667, 0.8333, 0.4944], ["N", 0.0, 0.0, 0.4944], ["N", 0.1667, 0.3333, 0.4944], ["N", 0.3333, 0.6667, 0.4944], ["N", 0.3333, 0.1667, 0.4944], ["N", 0.5, 0.5, 0.4944], ["N", 0.6667, 0.8333, 0.4944], ["N", 0.5, 0.0, 0.4944], ["N", 0.6667, 0.3333, 0.4944], ["N", 0.8333, 0.6667, 0.4944], ["N", 0.8333, 0.1667, 0.4944], ["Ga", 0.0, 0.5, 0.4554], ["Ga", 0.1667, 0.8333, 0.4554], ["Ga", 0.0, 0.0, 0.4554], ["Ga", 0.1667, 0.3333, 0.4554], ["Ga", 0.3333, 0.6667, 0.4554], ["Ga", 0.3333, 0.1667, 0.4554], ["Ga", 0.5, 0.5, 0.4554], ["Ga", 0.6667, 0.8333, 0.4554], ["Ga", 0.5, 0.0, 0.4554], ["Ga", 0.6667, 0.3333, 0.4554], ["Ga", 0.8333, 0.6667, 0.4554], ["Ga", 0.8333, 0.1667, 0.4554], ["N", 0.1667, 0.6667, 0.4426], ["N", 0.3333, 1.0, 0.4426], ["N", 0.1667, 0.1667, 0.4426], ["N", 0.3333, 0.5, 0.4426], ["N", 0.5, 0.8333, 0.4426], ["N", 0.5, 0.3333, 0.4426], ["N", 0.6667, 0.6667, 0.4426], ["N", 0.8333, 1.0, 0.4426], ["N", 0.6667, 0.1667, 0.4426], ["N", 0.8333, 0.5, 0.4426], ["N", 0.0, 0.8333, 0.4426], ["N", 1.0, 0.3333, 0.4426], ["Ga", 0.1667, 0.6667, 0.4037], ["Ga", 0.3333, 1.0, 0.4037], ["Ga", 0.1667, 0.1667, 0.4037], ["Ga", 0.3333, 0.5, 0.4037], ["Ga", 0.5, 0.8333, 0.4037], ["Ga", 0.5, 0.3333, 0.4037], ["Ga", 0.6667, 0.6667, 0.4037], ["Ga", 0.8333, 1.0, 0.4037], ["Ga", 0.6667, 0.1667, 0.4037], ["Ga", 0.8333, 0.5, 0.4037], ["Ga", 0.0, 0.8333, 0.4037], ["Ga", 1.0, 0.3333, 0.4037], ["N", 0.0, 0.5, 0.3909], ["N", 0.1667, 0.8333, 0.3909], ["N", 0.0, 0.0, 0.3909], ["N", 0.1667, 0.3333, 0.3909], ["N", 0.3333, 0.6667, 0.3909], ["N", 0.3333, 0.1667, 0.3909], ["N", 0.5, 0.5, 0.3909], ["N", 0.6667, 0.8333, 0.3909], ["N", 0.5, 0.0, 0.3909], ["N", 0.6667, 0.3333, 0.3909], ["N", 0.8333, 0.6667, 0.3909], ["N", 0.8333, 0.1667, 0.3909], ["Ga", 0.0, 0.5, 0.3519], ["Ga", 0.1667, 0.8333, 0.3519], ["Ga", 0.0, 0.0, 0.3519], ["Ga", 0.1667, 0.3333, 0.3519], ["Ga", 0.3333, 0.6667, 0.3519], ["Ga", 0.3333, 0.1667, 0.3519], ["Ga", 0.5, 0.5, 0.3519], ["Ga", 0.6667, 0.8333, 0.3519], ["Ga", 0.5, 0.0, 0.3519], ["Ga", 0.6667, 0.3333, 0.3519], ["Ga", 0.8333, 0.6667, 0.3519], ["Ga", 0.8333, 0.1667, 0.3519], ["N", 0.1667, 0.6667, 0.3392], ["N", 0.3333, 1.0, 0.3392], ["N", 0.1667, 0.1667, 0.3392], ["N", 0.3333, 0.5, 0.3392], ["N", 0.5, 0.8333, 0.3392], ["N", 0.5, 0.3333, 0.3392], ["N", 0.6667, 0.6667, 0.3392], ["N", 0.8333, 1.0, 0.3392], ["N", 0.6667, 0.1667, 0.3392], ["N", 0.8333, 0.5, 0.3392], ["N", 0.0, 0.8333, 0.3392], ["N", 1.0, 0.3333, 0.3392], ["H", 0.3333, 1.0, 0.3189], ["H", 0.1667, 0.1667, 0.3189], ["H", 0.3333, 0.5, 0.3189], ["H", 0.5, 0.8333, 0.3189], ["H", 0.6667, 0.6667, 0.3189], ["H", 0.6667, 0.1667, 0.3189], ["H", 0.8333, 0.5, 0.3189], ["H", 0.0, 0.8333, 0.3189], ["H", 1.0, 0.3333, 0.3189], ["Ga", 0.0026, 0.5017, 0.998], ["Ga", 0.1634, 0.8313, 0.0005], ["Ga", 0.0009, 0.9976, 0.0011], ["Ga", 0.1687, 0.3299, 0.9981], ["Ga", 0.3328, 0.6693, 0.9983], ["Ga", 0.3367, 0.1681, 0.0028], ["Ga", 0.5024, 0.5016, 0.9976], ["Ga", 0.666, 0.8306, 0.001], ["Ga", 0.5001, 0.9999, 0.0006], ["Ga", 0.6693, 0.337, 0.9994], ["Ga", 0.8318, 0.6672, 0.0022], ["Ga", 0.832, 0.1648, 0.9997], ["N", 0.1664, 0.6662, 0.0126], ["N", 0.3326, 0.9971, 0.0128], ["N", 0.1677, 0.1659, 0.0133], ["N", 0.3322, 0.5002, 0.0108], ["N", 0.4979, 0.8334, 0.013], ["N", 0.5025, 0.3366, 0.0131], ["N", 0.6643, 0.6657, 0.0138], ["N", 0.8355, 0.9999, 0.0128], ["N", 0.667, 0.168, 0.0128], ["N", 0.8366, 0.4997, 0.0123], ["N", 0.0012, 0.8338, 0.0142], ["N", 0.0016, 0.3329, 0.011], ["Ga", 0.1667, 0.6662, 0.0513], ["Ga", 0.3332, 0.9989, 0.0519], ["Ga", 0.1665, 0.1671, 0.0519], ["Ga", 0.3335, 0.5002, 0.0504], ["Ga", 0.499, 0.8329, 0.0516], ["Ga", 0.5013, 0.3353, 0.0516], ["Ga", 0.6656, 0.6661, 0.0519], ["Ga", 0.8336, 1.0, 0.0516], ["Ga", 0.6668, 0.1672, 0.0515], ["Ga", 0.8341, 0.4994, 0.0513], ["Ga", 0.0004, 0.8336, 0.0523], ["Ga", 0.0006, 0.3337, 0.0506], ["N", 0.0, 0.5, 0.0645], ["N", 0.1667, 0.8333, 0.0645], ["N", 0.0, 0.0, 0.0645], ["N", 0.1667, 0.3333, 0.0645], ["N", 0.3333, 0.6667, 0.0645], ["N", 0.3333, 0.1667, 0.0645], ["N", 0.5, 0.5, 0.0645], ["N", 0.6667, 0.8333, 0.0645], ["N", 0.5, 0.0, 0.0645], ["N", 0.6667, 0.3333, 0.0645], ["N", 0.8333, 0.6667, 0.0645], ["N", 0.8333, 0.1667, 0.0645], ["Ga", 0.0, 0.5, 0.1035], ["Ga", 0.1667, 0.8333, 0.1035], ["Ga", 0.0, 0.0, 0.1035], ["Ga", 0.1667, 0.3333, 0.1035], ["Ga", 0.3333, 0.6667, 0.1035], ["Ga", 0.3333, 0.1667, 0.1035], ["Ga", 0.5, 0.5, 0.1035], ["Ga", 0.6667, 0.8333, 0.1035], ["Ga", 0.5, 0.0, 0.1035], ["Ga", 0.6667, 0.3333, 0.1035], ["Ga", 0.8333, 0.6667, 0.1035], ["Ga", 0.8333, 0.1667, 0.1035], ["N", 0.1667, 0.6667, 0.1162], ["N", 0.3333, 1.0, 0.1162], ["N", 0.1667, 0.1667, 0.1162], ["N", 0.3333, 0.5, 0.1162], ["N", 0.5, 0.8333, 0.1162], ["N", 0.5, 0.3333, 0.1162], ["N", 0.6667, 0.6667, 0.1162], ["N", 0.8333, 1.0, 0.1162], ["N", 0.6667, 0.1667, 0.1162], ["N", 0.8333, 0.5, 0.1162], ["N", 0.0, 0.8333, 0.1162], ["N", 1.0, 0.3333, 0.1162], ["Ga", 0.1667, 0.6667, 0.1552], ["Ga", 0.3333, 1.0, 0.1552], ["Ga", 0.1667, 0.1667, 0.1552], ["Ga", 0.3333, 0.5, 0.1552], ["Ga", 0.5, 0.8333, 0.1552], ["Ga", 0.5, 0.3333, 0.1552], ["Ga", 0.6667, 0.6667, 0.1552], ["Ga", 0.8333, 1.0, 0.1552], ["Ga", 0.6667, 0.1667, 0.1552], ["Ga", 0.8333, 0.5, 0.1552], ["Ga", 0.0, 0.8333, 0.1552], ["Ga", 1.0, 0.3333, 0.1552], ["N", 0.0, 0.5, 0.1679], ["N", 0.1667, 0.8333, 0.1679], ["N", 0.0, 0.0, 0.1679], ["N", 0.1667, 0.3333, 0.1679], ["N", 0.3333, 0.6667, 0.1679], ["N", 0.3333, 0.1667, 0.1679], ["N", 0.5, 0.5, 0.1679], ["N", 0.6667, 0.8333, 0.1679], ["N", 0.5, 0.0, 0.1679], ["N", 0.6667, 0.3333, 0.1679], ["N", 0.8333, 0.6667, 0.1679], ["N", 0.8333, 0.1667, 0.1679], ["Ga", 0.0, 0.5, 0.2069], ["Ga", 0.1667, 0.8333, 0.2069], ["Ga", 0.0, 0.0, 0.2069], ["Ga", 0.1667, 0.3333, 0.2069], ["Ga", 0.3333, 0.6667, 0.2069], ["Ga", 0.3333, 0.1667, 0.2069], ["Ga", 0.5, 0.5, 0.2069], ["Ga", 0.6667, 0.8333, 0.2069], ["Ga", 0.5, 0.0, 0.2069], ["Ga", 0.6667, 0.3333, 0.2069], ["Ga", 0.8333, 0.6667, 0.2069], ["Ga", 0.8333, 0.1667, 0.2069], ["N", 0.1667, 0.6667, 0.2197], ["N", 0.3333, 1.0, 0.2197], ["N", 0.1667, 0.1667, 0.2197], ["N", 0.3333, 0.5, 0.2197], ["N", 0.5, 0.8333, 0.2197], ["N", 0.5, 0.3333, 0.2197], ["N", 0.6667, 0.6667, 0.2197], ["N", 0.8333, 1.0, 0.2197], ["N", 0.6667, 0.1667, 0.2197], ["N", 0.8333, 0.5, 0.2197], ["N", 0.0, 0.8333, 0.2197], ["N", 1.0, 0.3333, 0.2197], ["H", 0.3333, 1.0, 0.24], ["H", 0.1667, 0.1667, 0.24], ["H", 0.3333, 0.5, 0.24], ["H", 0.5, 0.8333, 0.24], ["H", 0.6667, 0.6667, 0.24], ["H", 0.6667, 0.1667, 0.24], ["H", 0.8333, 0.5, 0.24], ["H", 0.0, 0.8333, 0.24], ["H", 1.0, 0.3333, 0.24], ["Ca", 0.3895, 0.8673, 0.8003], ["Al", 0.8554, 0.8254, 0.6702], ["O", 0.8453, 0.5671, 0.7493], ["Ca", 0.2749, 0.7812, 0.6703], ["O", 0.8612, 0.8037, 0.6351], ["O", 0.5488, 0.9889, 0.5931], ["Al", 0.4855, 0.8613, 0.7118], ["Al", 0.6359, 0.5168, 0.6735], ["O", 0.1138, 0.0771, 0.6387], ["O", 0.9392, 0.2241, 0.8992], ["O", 0.593, 0.0145, 0.691], ["O", 0.7274, 0.1296, 0.7479], ["O", 0.6349, 0.3569, 0.6677], ["Ca", 0.8321, 0.3251, 0.6679], ["Al", 0.7134, 0.7193, 0.8132], ["O", 0.0278, 0.5117, 0.961], ["Al", 0.71, 0.6897, 0.6162], ["Ca", 0.6963, 0.5462, 0.9367], ["O", 0.5193, 0.0304, 0.9625], ["O", 0.5919, 0.2003, 0.8632], ["O", 0.1067, 0.5324, 0.7383], ["Al", 0.4521, 0.0238, 0.8594], ["Al", 0.0482, 0.988, 0.761], ["O", 0.6197, 0.5615, 0.64], ["O", 0.3821, 0.0157, 0.8282], ["O", 0.7799, 0.6658, 0.6878], ["O", 0.5922, 0.6313, 0.8393], ["O", 0.1916, 0.7207, 0.9148], ["O", 0.1583, 0.283, 0.9618], ["Ca", 0.4944, 0.6691, 0.9384], ["O", 0.6169, 0.7324, 0.7864], ["O", 0.4853, 0.1743, 0.9182], ["Ca", 0.8692, 0.3573, 0.747], ["O", 0.9842, 0.3008, 0.6398], ["Al", 0.3426, 0.1513, 0.8989], ["O", 0.1249, 0.8943, 0.7456], ["Al", 0.6793, 0.1507, 0.6078], ["O", 0.3623, 0.6745, 0.5956], ["O", 0.5953, 0.8509, 0.7342], ["O", 0.6481, 0.2837, 0.597], ["Al", 0.151, 0.5157, 0.7718], ["O", 0.9312, 0.3065, 0.7043], ["Al", 0.9854, 0.8195, 0.9503], ["O", 0.1686, 0.3792, 0.595], ["Ca", 0.4629, 0.1432, 0.6877], ["O", 0.416, 0.019, 0.7662], ["O", 0.3266, 0.5022, 0.6443], ["Ca", 0.7161, 0.1359, 0.8902], ["Al", 0.6999, 0.4841, 0.7711], ["O", 0.0829, 0.1744, 0.8153], ["Ca", 0.8035, 0.0465, 0.7175], ["O", 0.4223, 0.7217, 0.689], ["O", 0.7686, 0.6015, 0.7995], ["O", 0.4672, 0.4886, 0.5952], ["Ca", 0.7438, 0.9657, 0.781], ["O", 0.5161, 0.9165, 0.8699], ["Ca", 0.1537, 0.289, 0.6611], ["Al", 0.6024, 0.1215, 0.7688], ["Al", 0.5032, 0.1815, 0.9523], ["Al", 0.1743, 0.0311, 0.668], ["O", 0.0243, 0.8979, 0.6834], ["O", 0.0601, 0.5878, 0.6836], ["Al", 0.0028, 0.352, 0.6075], ["O", 0.5184, 0.5197, 0.962], ["O", 0.7828, 0.9407, 0.6693], ["Ca", 0.9923, 0.3118, 0.9398], ["Ca", 0.606, 0.2347, 0.8202], ["O", 0.04, 0.9265, 0.7946], ["Al", 0.3339, 0.5104, 0.6099], ["Al", 0.6357, 0.9635, 0.6615], ["Ca", 0.8921, 0.0367, 0.6261], ["O", 0.8397, 0.6899, 0.9668], ["O", 0.0126, 0.0244, 0.5919], ["Al", 0.5114, 0.8272, 0.6084], ["O", 0.1827, 0.6661, 0.789], ["Ca", 0.5337, 0.4538, 0.8673], ["O", 0.0573, 0.9838, 0.8547], ["Al", 0.1156, 0.272, 0.7855], ["Ca", 0.4037, 0.9062, 0.9135], ["Ca", 0.0863, 0.8253, 0.8875], ["Ca", 0.2774, 0.1415, 0.8363], ["Al", 0.664, 0.9968, 0.9516], ["O", 0.6191, 0.0535, 0.799], ["O", 0.9944, 0.4995, 0.5969], ["O", 0.8108, 0.895, 0.8233], ["O", 0.2608, 0.4451, 0.7799], ["Ca", 0.4572, 0.5115, 0.8], ["O", 0.8135, 0.1472, 0.963], ["Ca", 0.6273, 0.7883, 0.873], ["O", 0.3143, 0.9972, 0.8821], ["O", 0.1435, 0.8646, 0.5975], ["Ca", 0.5096, 0.3377, 0.623], ["O", 0.6469, 0.8454, 0.9655], ["Al", 0.9918, 0.9911, 0.8231], ["O", 0.1575, 0.1746, 0.7615], ["O", 0.8488, 0.1937, 0.5935], ["Ca", 0.0832, 0.1627, 0.8831], ["O", 0.5804, 0.6069, 0.901], ["O", 0.6591, 0.807, 0.598], ["O", 0.3205, 0.1645, 0.5966], ["O", 0.9363, 0.7749, 0.9178], ["O", 0.3376, 0.8839, 0.714], ["O", 0.3318, 0.2629, 0.8754], ["O", 0.2953, 0.9824, 0.6588], ["O", 0.3417, 0.1607, 0.9654], ["Ca", 0.0095, 0.7139, 0.7822], ["O", 0.4912, 0.498, 0.6914], ["Ca", 0.6595, 0.6995, 0.7429], ["Al", 0.3065, 0.9804, 0.7379], ["O", 0.0026, 0.3405, 0.779], ["Al", 0.0886, 0.474, 0.7053], ["O", 0.6253, 0.9506, 0.9186], ["O", 0.5414, 0.4661, 0.7591], ["O", 0.5026, 0.8371, 0.6417], ["O", 0.3809, 0.1562, 0.7279], ["O", 0.1916, 0.1124, 0.9178], ["Al", 0.1576, 0.0298, 0.6082], ["Al", 0.3837, 0.5581, 0.6786], ["Al", 0.184, 0.1445, 0.9515], ["O", 0.4513, 0.3146, 0.8142], ["Ca", 0.3232, 0.3231, 0.7198], ["O", 0.6502, 0.334, 0.9628], ["O", 0.7009, 0.1141, 0.6403], ["O", 0.7948, 0.6346, 0.5935], ["O", 0.2238, 0.4421, 0.6953], ["O", 0.0356, 0.99, 0.9642], ["Al", 0.1635, 0.6742, 0.9483], ["O", 0.1338, 0.8062, 0.9634], ["O", 0.321, 0.6892, 0.9615], ["Ca", 0.985, 0.7091, 0.7132], ["Ca", 0.9767, 0.6806, 0.6195], ["Ca", 0.4029, 0.2344, 0.7716], ["O", 0.2639, 0.1952, 0.6826], ["O", 0.8817, 0.9352, 0.7481], ["O", 0.6547, 0.3035, 0.7748]]}, "definitions": "The barrier for holes is the channel's valence edge less the insulator's, and that for electrons is the insulator's conduction edge less the channel's. By our own rule, the glass's valence edge passes over one filled level for every 20 anions, which in oxides usually puts it 0.2 to 0.7 eV under the highest, and with nitrogen can put it further. Its conduction edge passes over up to as many empty levels that are spread over fewer than ten atoms.", "run_times": ["r²SCAN and HSE06 on the channel's crystal (4 atoms): 11 s on 16 vCPUs (Intel Xeon).", "melt, quench and vibrations of the glass with PET-MAD, 6 runs (117 atoms): 2,950 to 3,845 s each on 4 vCPUs (AMD EPYC).", "r²SCAN relaxation of the glass in the DFT code, 6 runs (117 atoms): 93 to 807 s each on 16 vCPUs (AMD EPYC, Intel Xeon).", "levels of the glass in the DFT code, once with HSE06 and twice with dielectric-dependent PBE0, 6 runs (117 atoms): 237 to 385 s each on 16 vCPUs (AMD EPYC, Intel Xeon).", "melt and quench of the insulator on the channel with PET-MAD, 10 runs (303 atoms): 1,383 to 2,163 s each on 16 vCPUs (AMD EPYC, Intel Xeon).", "r²SCAN relaxation of the stack in the DFT code, 10 runs (393 atoms): 383 to 1,047 s each on 16 vCPUs (AMD EPYC, Intel Xeon)."]}